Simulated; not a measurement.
{"formula": "SnTe", "space_group": "Pnma", "property": "Bader charges", "method": {"name": "r²SCAN+rVV10, with Bader's analysis of the density", "program": "our DFT code", "known_error": "In our tests on over 100 crystals, our DFT code's and VASP's mean charges of an element differed by 0.01 e in the median, and by about 0.3 e at most, in perchlorates, where our DFT code's match a calculation with all the electrons."}, "notes": ["A Bader charge is not an oxidation state: in a salt it's usually smaller, and in an alloy it also counts how the atoms share the space.", "Our own script averages the atoms' charges, and gives any maximum of the density on a bond between two like atoms of a non-metal or metalloid to those atoms.", "The values leave out spin–orbit coupling."], "caution": "The crystal's structure or ground state is in some doubt; see the notes after the results.", "values": {"mean_charges_e": {"Sn": 0.65, "Te": -0.65}, "mean_basin_volumes_Å3": {"Sn": 26.8, "Te": 37.6}}, "structure": {"cell": {"a": 12.255, "b": 4.429, "c": 4.748}, "sites": [["Sn", "4c", 0.12, 0.25, 0.0922], ["Te", "4c", 0.358, 0.25, 0.0112]], "relaxed_in": "r²SCAN+rVV10", "starting_structure": "a calculated one from the Open Quantum Materials Database"}, "ground_state": {"method": "r²SCAN+rVV10", "program": "our DFT code", "energy_above_hull_meV_per_atom": 13, "magnetic_order": "none"}, "notes_on_the_results": {"notes": ["The remaining notes are on the crystal's structure and ground state.", "The crystal lies 13 meV per atom above another structure of this formula, a measured one (COD 4031692) in space group Fm-3m.", "In r²SCAN+rVV10, a gap as narrow as this crystal's is often half the real one, or less."]}, "run_times": {"this_property": ["Our DFT code, r²SCAN+rVV10 single point with Bader charges (8 atoms, 168 k-points): 11 s on 4 vCPUs (AMD EPYC)."]}}